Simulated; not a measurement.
{"film": "amorphous InGaZnO₄ of low density (5.24 g/cm³)", "defect": "two H in an oxygen vacancy", "series": "Pairs of H in oxygen vacancies in amorphous InGaZnO₄ of low density (5.24 g/cm³), from site to site", "method": "Plane-wave PAW DFT in our DFT code, at the one k-point (¼, ¼, ¼) and at the film's own fixed lattice. r²SCAN found the structures, with the middle of a smooth cutoff at 330 eV in the searches and then at 540 eV. HSE06, DD-PBE0 and HISS are single points at those structures, at 510 eV. DD-PBE0 has 1/ε∞ = 0.307 of exact exchange, by the film's calculated ε∞, and HISS is a double range-separated hybrid. An even number of electrons was relaxed without spin, and then tested for a lower magnetic state in r²SCAN, but in the hybrids only at saddles with a narrow gap. \"HSE06, relaxed\" is no single point, but has each structure converged again in HSE06. At each charge DFT relaxed starting structures about the site, and for a full shell that stayed there a learned potential proposed more. The lowest form at the site was taken, which needn't be the lowest in the cell. Where hops were searched, it then settled, step by step, into any lower minimum that it reaches with its electrons kept, either over less than 0.2 eV or, if that minimum is no hop away, by a way no higher than its lowest hop. Values are for the settled form unless they say otherwise. At charge 0 only forms with both H on metals were searched, and others may lie lower. At +2, which was searched less widely, the pair is H₂, or one H on metal with a hydroxyl near it. A formation energy has the Fermi level at the conduction edge, counts O from ½O₂ and H from ½H₂ at rest, and has Kumagai and Oba's correction for a charge's images. A level (q/q′) is the Fermi level at which those charges tie. Levels are counted from the same method's conduction edge in the perfect cell, with its atoms at rest, so a negative one is in the gap and a positive one in the band. That edge is at Γ, from a 2×2×2 mesh. Electrons that spread over more than a quarter of the atoms are the band's, and give no value. Atoms' shares and charges, lengths and harmonic wavenumbers are r²SCAN's. A free energy adds the ideal gas and three modes for each atom that comes or goes, and no other change in the film's vibrations or edges. To see whether the glass itself had relaxed, each full shell's form was undone, with any missing O put back in the best of up to 25 holes. A form one hop away wasn't, and may include such a gain. It's the end of one of the lowest few hops, and others may end lower. In, Ga and Zn count as bonded to O within 2.65, 2.35 and 2.5 Å, and to H within 2.45, 2.2 and 2.25. A bond to O is broken or made if it passes that by 0.15 Å on both sides. Coordinates are in Å from the O, the vacant site, the H or the middle of two H.", "film's_making": "The film is modelled by 8 cubic, periodic and stoichiometric cells of 168 atoms, with no surface and no hydrogen of their own. A learned potential cooled each from a melt, at 10 K/ps from 1,900 to 700 K, in a swollen box that it then released, which left it less dense, with wider voids. r²SCAN relaxed the cells to zero pressure, though a cube keeps a shear stress of about 1 GPa, and aged them: it put a vacancy (neutral, and +2) or a proton at each O, or a hydride beside each metal atom, relaxed, undid that and relaxed again, and kept any form that was over 0.04 eV lower with no O–O or metal–metal bond. A wider search can still find lower ones. A sputtered or ALD film isn't made so, and its structure may differ.", "known_errors": "At 34 sites r²SCAN's search was repeated with twice the effort and another seed. Of their 60 forms, 49 kept their energy within 0.05 eV. Seven came out lower, by up to 0.4 eV (about 30% of r²SCAN's gap), and four higher, by up to 0.75. Forms in five compositions were relaxed again in cells eight times as large, in r²SCAN at the lower cutoff and with no new search. Some bare vacancies then gave their electrons to the band, and fell by 0.4 to 1.5 eV (30% of r²SCAN's gap or more), so the small cell can hold forms that a film wouldn't. They were all three neutral ones whose filled level lay within 0.3 eV of the conduction edge, three of 13 from there to 0.7, and seven of nine at +1 within 0.6, but none of 13 deeper forms. With electrons kept at the defect, 39 levels moved by 0.05 eV (root mean square; 4% of that gap), and 81 formation energies by 0.06, but 20 others, in which more than five atoms move over 0.5 Å, by 0.18 (15%). At the same structures, 16 r²SCAN levels differed in VASP by 0.04 eV, and 40 formation energies by 0.07 (root mean squares; 3 and 5% of the gap). From each method's conduction edge, 29 levels lay on average 0.57 eV higher in r²SCAN than in the RPA with G₀W₀'s edge, and 0.40 higher in HSE06 (19 and 14% of G₀W₀'s gap). DD-PBE0's and HISS's differed from the RPA's by 2 and 5% of it (root mean squares), though their gaps are 17% wider.", "lab_check": "We found no measured thermodynamic level or formation energy of this defect in an amorphous film, so those and their trends with composition are unchecked. HSE06's gap of amorphous InGaZnO₄ is 21% under measured ones, and DD-PBE0's and HISS's are 8 to 9% over.", "cell": {"atoms": "In24 Ga24 Zn24 O96", "side_Å": 13.43, "film's_density_g/cm³": 5.24}, "site": "cell 1, site 110 (InGaZn), an O that was chosen at random, apart from its cell's others", "that_O_in_the_perfect_film": {"its_metals_(and_how_many_O_each_has)": "Ga at 1.82 Å (4 O), Zn at 1.90 Å (4 O), In at 2.11 Å (4 O)", "Bader_charge_e": -1.32, "electron's_potential_energy_over_the_mean_at_O_eV": 0.11}, "cell's_gap_eV": {"r²SCAN": 1.5, "HSE06": 2.66, "DD-PBE0": 3.92, "HISS": 3.55, "HSE06, relaxed": 2.73}, "calculated_static_permittivity_in_the_correction": 10.0, "charges": [{"charge": "+2", "starting_structures": "31, of which 1 went to another place or bonding", "hydrogen_is": "one H on metal and a hydroxyl", "hydrogen": [{"nearest_O_Å": 2.844, "its_metals": "Ga at 1.63 Å (3 O), Zn at 1.81 Å (3 O)", "other_H_Å": 3.72, "Bader_charge_e": -0.45}, {"nearest_O_Å": 0.976, "next_O_Å": 2.0, "between_those_O_Å": 2.7, "nearest_O's_metals": "Zn at 2.08 Å (4 O), In at 2.21 Å (6 O), In at 2.47 Å (6 O)", "other_H_Å": 3.72, "Bader_charge_e": 0.6}], "from_the_chosen_site_Å": 1.99, "film's_change": {"furthest_move": "In by 0.90 Å", "move_over_0.5_Å": "1 In", "bonds_made": "1 In–O"}, "atoms_within_3.5_Å_xyz": "O 0.96 -0.17 1.32; H 0.77 1.17 -1.23; H -0.77 -1.17 1.23; Ga 1.82 0.69 -0.06; Zn -0.24 0.29 -2.44; O -1.61 -0.91 1.65; In -0.38 1.15 2.21; O -1.99 0.66 -1.65; O -1.94 1.92 0.89; In -2.91 -0.06 0.07; O 2.84 -0.75 -0.73; O 0.93 2.63 1.38; Zn -1.87 2.57 -0.91; O 0.91 -1.18 -2.98; Zn 2.02 -1.10 2.60", "H's_wavenumbers_cm⁻¹": [3562, 1659, 987, 860, 721, 610], "formation_energy_eV": {"r²SCAN": 2.95, "HSE06": 3.37, "DD-PBE0": 4.48, "HISS": 4.4, "HSE06, relaxed": 3.43}, "of_which_the_images'_correction_in_r²SCAN_eV": 0.55, "to_add_for_a_free_energy_eV": {"for its H, against 0.05 bar of H₂": {"100 °C": 0.75}, "note": "Those two gases can't be in equilibrium together. In H₂, water sets a far lower potential for O, which wasn't calculated."}}, {"charge": "+1", "starting_structures": "2, of which 1 gave electrons to the conduction band", "hydrogen_is": "one H on metal and a hydroxyl", "hydrogen": [{"nearest_O_Å": 2.789, "its_metals": "Ga at 1.64 Å (4 O), Zn at 1.78 Å (3 O)", "other_H_Å": 3.409, "Bader_charge_e": -0.45}, {"nearest_O_Å": 0.967, "next_O_Å": 2.61, "between_those_O_Å": 2.66, "nearest_O's_metals": "Zn at 1.95 Å (3 O), Zn at 2.07 Å (4 O), In at 2.58 Å (5 O)", "other_H_Å": 3.409, "Bader_charge_e": 0.57}], "trapped_electrons": {"of_the_highest_filled_level": "In with 4 O has 30% (and gains 0.41 e)"}, "from_the_chosen_site_Å": 1.57, "film's_change": {"furthest_move": "In by 0.92 Å", "move_over_0.5_Å": "1 In and 1 O", "bonds_made": "1 In–O"}, "trapped_electrons'_Kohn–Sham_level_eV": {"r²SCAN": -0.35, "HSE06": -0.75, "DD-PBE0": -1.75, "HISS": -1.12, "HSE06, relaxed": -0.94}, "formation_energy_eV": {"r²SCAN": 3.05, "HSE06": 3.27, "DD-PBE0": 3.93, "HISS": 4.12, "HSE06, relaxed": 3.3}, "of_which_the_images'_correction_in_r²SCAN_eV": 0.17}, {"charge": "0", "starting_structures": "39, of which 3 went to another place or bonding", "hydrogen_is": "two H on metals", "hydrogen": [{"nearest_O_Å": 2.809, "its_metals": "Ga at 1.61 Å (3 O), Zn at 1.91 Å (2 O)", "other_H_Å": 2.617, "Bader_charge_e": -0.45}, {"nearest_O_Å": 2.684, "its_metals": "Zn at 1.57 Å (2 O), In at 2.26 Å (5 O)", "other_H_Å": 2.617, "Bader_charge_e": -0.43}], "from_the_chosen_site_Å": 1.0, "film's_change": {"furthest_move": "Zn by 1.47 Å", "move_over_0.5_Å": "3 Zn, 6 O and 1 In", "bonds_broken": "1 In–O and 2 Zn–O", "bonds_made": "1 In–O and 2 Zn–O"}, "atoms_within_3.5_Å_xyz": "Zn -0.44 -0.40 -0.99; H -0.88 -0.44 0.86; H 0.88 0.44 -0.86; Ga 0.29 -0.84 1.89; O -0.33 -2.40 -1.23; O 1.70 0.40 2.17; O -1.99 -0.04 -2.05; O 1.37 -2.22 1.18; In 2.45 1.53 0.34; O -2.05 2.31 0.32; In -0.69 2.48 1.81; O 0.86 3.06 0.62; Ga 1.11 -3.13 -0.37; Zn -3.27 0.91 0.76; O -0.59 1.04 3.29; O 3.49 -0.24 -0.09", "H's_wavenumbers_cm⁻¹": [1755, 1664, 923, 663, 528, 491], "formation_energy_eV": {"r²SCAN": 4.06, "HSE06": 4.07, "DD-PBE0": 4.16, "HISS": 4.4, "HSE06, relaxed": 4.06}, "a_lower_form_one_hop_away": {"hop": "from two H on metals to one H on metal and a hydroxyl", "barrier_in_r²SCAN_eV": 1.58, "formation_energy_eV": {"r²SCAN": 2.79, "HSE06": 2.73, "DD-PBE0": 2.87, "HISS": 3.23, "HSE06, relaxed": 2.73}}, "to_add_for_a_free_energy_eV": {"note": "Those two gases can't be in equilibrium together. In H₂, water sets a far lower potential for O, which wasn't calculated."}}], "level_(+2/0)_from_the_conduction_edge_eV": {"r²SCAN": 0.55, "HSE06": 0.35, "DD-PBE0": -0.16, "HISS": 0.0, "HSE06, relaxed": 0.32}, "that_level_with_the_lower_forms_one_hop_away_eV": {"r²SCAN": -0.08, "HSE06": -0.32, "DD-PBE0": -0.81, "HISS": -0.58, "HSE06, relaxed": -0.35}, "stable_charge_at_the_conduction_edge,_before_any_hop": {"r²SCAN": "+2", "HSE06": "+1", "DD-PBE0": "+1", "HISS": "+1", "HSE06, relaxed": "+1"}, "those_methods_agree_on_it": false, "formation_energy_of_this_site's_vacancy_with_no_H,_before_any_settling_elsewhere,_by_charge_eV": {"+2": {"r²SCAN": 4.17, "HSE06": 4.46, "DD-PBE0": 5.59, "HISS": 5.48, "HSE06, relaxed": 4.52}, "0": {"r²SCAN": 3.66, "HSE06": 3.5, "DD-PBE0": 3.63, "HISS": 3.95, "HSE06, relaxed": 3.5}}, "energy_of_filling_it_from_H₂,_for_each_H,_with_electrons_at_the_conduction_edge_eV": {"from charge 0 to 0": {"r²SCAN": 0.2, "HSE06": 0.28, "DD-PBE0": 0.26, "HISS": 0.23, "HSE06, relaxed": 0.28}, "from charge +2 to 0": {"r²SCAN": -0.06, "HSE06": -0.19, "DD-PBE0": -0.71, "HISS": -0.54, "HSE06, relaxed": -0.23}}, "notes": ["At charge +1, in r²SCAN, the highest filled level lies over the conduction edge or within 0.6 eV of it, so in a larger cell the band may take its electrons.", "In r²SCAN, HSE06, HISS and relaxed HSE06, the other charge is the stable one after that hop."], "note_on_the_runs": "A run of rough relaxations has up to four, with the time of all and the steps of the longest.", "run_times": ["rough r²SCAN relaxations of a search, in our DFT code, 36 runs (168 to 169 atoms): 51 to 1,621 s each on 8 vCPUs (AMD EPYC, Intel Xeon).", "relaxations with a learned potential, and not DFT, 2 runs (169 atoms): 8 to 9 s each on one shared H100.", "r²SCAN relaxation and single point, in our DFT code, 3 runs (169 atoms): 261 to 853 s each on 8 vCPUs (AMD EPYC).", "single points in HSE06, DD-PBE0, HISS, with the search for lower states, in our DFT code, 4 runs (168 to 169 atoms): 40 to 121 s each on one H200.", "HSE06 relaxation and single point, in our DFT code, 3 runs (169 atoms): 22 to 51 s each on one H200.", "r²SCAN force constants by finite differences, in our DFT code, 3 runs (168 to 169 atoms): 244 to 649 s each on 8 vCPUs (AMD EPYC).", "the molecule O₂ in each method, in our DFT code (2 atoms): 46 s on one H200.", "the molecule H₂ in each method, in our DFT code (2 atoms): 47 s on one H200.", "r²SCAN relaxation and single point, in our DFT code (168 atoms): 16 s on one H200.", "HSE06 relaxation and single point, in our DFT code (168 atoms): 22 s on one H100.", "single points in r²SCAN, HSE06, DD-PBE0, HISS, with the search for lower states, in our DFT code (168 atoms): 133 s on one H200.", "single points in HSE06, with the search for lower states, in our DFT code (168 atoms): 43 s on one H200."]}